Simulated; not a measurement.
{"formula": "Fe3Al2Si4", "space_group": "Cmcm", "property": "relaxed structure and ground state", "method": {"name": "MS2", "program": "VASP 6.6.1", "in_general": "The crystal is relaxed with density functional theory in VASP, a plane-wave PAW code, using MS2, a meta-GGA functional, with spin. DFT starts from a learned potential's guess (PET-MAD or PET-OMat) where that lies near the starting structure, and from the starting structure too where the guess goes far. A few collinear magnetic orders are tried wherever a moment survives, and the relaxation keeps the starting symmetry unless such an order lowers it. All this is at 0 K, for perfectly ordered crystals, without zero-point energy, spin–orbit coupling, a Hubbard U or long-range dispersion forces. VASP gives the energies, forces and stresses, and our own optimiser moves the atoms and the cell, with the stress corrected for the finite cutoff. In our tests, runs on one structure settled in states up to 0.17 eV per atom apart, and volumes were up to 8% too small.", "caveats": ["In our tests on magnetic metals, MS2's runs in VASP on one structure settled in states up to 0.17 eV per atom apart."]}, "structure": {"cell": {"a": 3.62, "b": 12.16, "c": 9.981}, "sites": [["Fe", "4c", 0, 0.1461, 0.25], ["Fe", "8f", 0, 0.35, 0.1276], ["Al", "8f", 0, 0.4427, 0.6088], ["Si", "4c", 0, 0.7577, 0.25], ["Si", "4c", 0, 0.9531, 0.25], ["Si", "8f", 0, 0.1805, 0.0138]], "relaxed_in": "MS2", "starting_structure": "a measured one from the Crystallography Open Database", "before_relaxation": {"space_group": "Cmcm", "cell": {"a": 3.669, "b": 12.385, "c": 10.147}, "sites": [["Fe", "4c", 0, 0.1472, 0.25], ["Fe", "8f", 0, 0.351, 0.1254], ["Al", "8f", 0, 0.4425, 0.6086], ["Si", "4c", 0, 0.7604, 0.25], ["Si", "4c", 0, 0.9552, 0.25], ["Si", "8f", 0, 0.1809, 0.015]]}}, "values": {"volume_Å3_per_atom": 12.2, "density_g_per_cm3": 5.05, "formation_energy_eV_per_atom": -0.247, "band_gap_eV": 0.0, "magnetic_order": "antiferromagnetic", "net_spin_moment_μB_per_formula_unit": 0.0, "largest_atomic_spin_moment_μB": 0.34}, "measured": ["Measured at 293 K: a = 3.669 Å, b = 12.385 Å and c = 10.147 Å (Yanson et al., Acta Crystallographica C, 1996; COD 2005762). The relaxed volume is 4.7% smaller. In the measured cell, the relaxed fractional coordinates put every atom within 0.04 Å of its measured place."], "notes_on_the_results": {"notes": ["Relaxed Fe₃Al₂Si₄: space group Cmcm, 18 atoms in the primitive cell, 12.20 Å³ per atom, 5.05 g/cm³", "Neighbours: Fe1 has 5 Si (2 at 2.26, 1 at 2.35 and 2 at 2.39 Å), 4 Al at 2.54 Å and 2 Fe at 2.76 Å. Fe2 has 7 Si at 2.33 to 2.52 Å, 2 Fe at 2.44 and 2.76 Å and 2 Al at 2.53 and 2.62 Å. Al has 4 Fe (1 at 2.53, 2 at 2.54 and 1 at 2.62 Å), 5 Si (2 at 2.53, 2 at 2.62 and 1 at 2.82 Å) and 2 Al at 2.58 and 2.82 Å. Si1 has 6 Fe (2 at 2.26 and 4 at 2.45 Å), 3 Si (1 at 2.38 and 2 at 2.74 Å) and 2 Al at 2.82 Å. Si2 has 5 Fe (1 at 2.35 and 4 at 2.52 Å), 1 Si at 2.38 Å and 4 Al at 2.62 Å. Si3 has 4 Fe (2 at 2.33, 1 at 2.35 and 1 at 2.39 Å), 3 Si (2 at 2.49 and 1 at 2.74 Å) and 2 Al at 2.53 Å.", "Formation energy: −0.247 eV per atom, from ferromagnetic bcc Fe (space group Im-3m), fcc Al (space group Fm-3m) and Si (space group Fd-3m).", "Magnetism: undecided, since the lowest states are too close to rank with confidence. The results here are for one of them, which is antiferromagnetic, with no net moment. Spins are parallel out to 3.62 Å, and opposed in all of the Fe2–Fe2 pairs at 3.96 Å and in none at 4.37 Å. That leaves out the Fe atoms with smaller moments. The spins form alternating (010) layers, 2.4 to 3.6 Å apart. The moments within atomic spheres, whose radii are about 0.4 of each atom's shortest bond and so grow with it, are Fe1 ±0.16, Fe2 ±0.34 μB. DFT often gives a metal weak moments that the real one lacks, so these may not be real.", "No state is clearly lower than this one, of those found from 28 collinear starts. On the structure relaxed from parallel spins, rougher runs with fewer k-points give the states these energies in meV per magnetic atom, by the share of pairs that are opposed: all of Fe2–Fe2 at 3.95 Å and all at 4.43 Å (0.3 μB on only 2/3 of the Fe), −3.0; all of Fe1–Fe2 at 2.75 Å, all of Fe1–Fe1 at 3.62 Å, half of Fe2–Fe2 at 3.95 Å and all at 4.43 Å, −2.2; all of Fe2–Fe2 at 3.95 Å and all at 4.43 Å (0.2 μB on only 2/3 of the Fe), −2.1; no moments, 0. The order that ends lowest has all of Fe1–Fe2 at 2.75 Å, none of Fe1–Fe1 at 3.62 Å, all of Fe2–Fe2 at 3.95 Å and all at 4.43 Å opposed. With each relaxed and with the full k-points, this state lies 4.0 meV per magnetic atom below the state without moments. The list leaves out further states, from −0.2 up. The atoms that count as magnetic here are 2/3 of the Fe.", "Band gap (MS2): none, so it is a metal. Its electrons could fill whole bands, but these overlap the next by at least 1.58 eV. The density of states at the Fermi level, averaged over about 0.1 eV, is 0.17 per eV per atom."]}, "run_times": {"this_calculation": ["VASP, MS2 single point, 3 runs (18 atoms, light settings): from 8.3 min (108 k-points) to 13 min (24 k-points, spin-polarised) on 4 vCPUs (AMD EPYC), summing to 31 min.", "VASP, MS2 single point, 31 runs: from 8.4 min (18 atoms, 96 k-points, spin-polarised, light settings) to 2.3 h (36 atoms, 72 k-points, spin-polarised, light settings) on 16 vCPUs, summing to 12 h.", "VASP, MS2 single point (36 atoms, 120 k-points, spin-polarised): 79 min on 32 vCPUs (AMD EPYC).", "The learned potential PET-OMat, finite-difference Hessian to precondition DFT's relaxation, 6 runs: from 10 s to 14 s (both of those: 18 atoms) on 4 vCPUs, summing to 68 s.", "VASP, MS2 relaxation, 5 runs (18 atoms): from 20 min (240 k-points, 5 steps) to 70 min (96 k-points, spin-polarised, 7 steps) on 16 vCPUs, summing to 4.0 h.", "VASP, MS2 relaxation (36 atoms, 48 k-points, spin-polarised, 6 steps): 6.6 h on 32 vCPUs (AMD EPYC).", "VASP, MS2 single point with band energies (18 atoms, 288 k-points, bands at 131 k-points, spin-polarised): 51 min on 16 vCPUs (Intel Xeon).", "Together these used 531 vCPU-hours."]}}